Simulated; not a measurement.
{"formula": "LaTiO3", "space_group": "Pm-3m", "property": "core-level shift in X-ray photoemission", "of": {"line": "Ti 2p", "reference": "titanium, in space group 194"}, "method": {"name": "r²SCAN without a U or spin–orbit coupling, with a core electron lifted to the Fermi level on one atom in a supercell of 40 atoms, and the valence electrons relaxed (ΔSCF). Our own script subtracts the reference crystal's result", "program": "VASP 6.6.1", "known_error": "Our only tests on magnets were ten lines of Fe, Co, Ni, NiO, Co₃Sn₂S₂, CuBi₂O₄ and VN (to which r²SCAN gives moments), of which divalent Cu's lay 1.5 eV below the measured one, and the others from 0.7 below to 0.4 above, while in ionic oxides without moments most lines were about 1 eV too high."}, "notes": ["A positive shift is a higher binding energy than the reference's. The initial-state part is from the level's depth in the ground state, and the screening part is positive where the hole is screened less well than in the reference. Satellites, vibrations and surfaces are left out.", "The level's depth is from the crystal's own cell, and the screening part from two runs of the supercell with the same settings, with the hole and without. There the hole's atom is a species of its own, and the others may have softer PAW files.", "The reference was calculated at its measured structure.", "The remaining notes are on the crystal's structure and ground state.", "A real form can lie above another if it is made at high pressure or temperature. DFT can also misrank two forms, as r²SCAN puts rutile above anatase, and hcp Co above bcc.", "r²SCAN+U can choose the wrong magnetic order, or give one to a crystal that really has none.", "A U can give moments to a compound with one d electron that really has none, as it does the metal SrVO₃, and VO₂, whose ions really pair."], "caution": "Some of these results are doubtful; see the notes after them.", "structure": {"cell": {"a": 3.946}, "sites": [["La", "1a", 0, 0, 0], ["Ti", "1b", 0.5, 0.5, 0.5], ["O", "3c", 0, 0.5, 0.5]], "relaxed_in": "r²SCAN+U (U = 1.4 eV on Ti)", "starting_structure": "a calculated one from the Materials Project"}, "values": {"binding_energy_shift_eV": null, "counted_from": "the Fermi level", "reference_counted_from": "the Fermi level"}, "ground_state": {"method": "r²SCAN+U", "program": "our DFT code", "energy_above_hull_meV_per_atom": 107, "magnetic_order": "ferromagnetic", "kind_of_order_is_decided_in_this_method": false}, "notes_on_the_results": {"notes": ["Without any hole, VASP's electrons ended with other moments, and so not in the crystal's own state. These numbers are that other state's, and aren't counted as this crystal's values.", "These are the figures that aren't counted. Ti: 454.89 eV, which is 1.09 higher than in titanium: +1.53 from the level's depth in the ground state, and −0.44 from the screening of the hole.", "The spins were started in the crystal's ferromagnetic order, but without its U. The reference, titanium, is calculated with no moments allowed, so any shift includes what the moments themselves do. The calculated moment on Ti, if it is real, would split the line into a multiplet. That is left out, since the level is averaged over both spins, so a spectrum's tallest peak may lie elsewhere.", "The remaining notes are on the crystal's structure and ground state.", "The crystal lies 107 meV per atom above another structure of this formula, a measured one (COD 1532652) in space group Pnma.", "The magnetic order is undecided, since the lowest states are too close to rank with confidence.", "The crystal comes out as a metal with its U, which suits insulators: a U favours moments, and an order of charges or orbitals that would open a gap can be missed."]}, "run_times": {"this_property": ["VASP, r²SCAN ground state with its core levels, 2 runs: 37 s (2 atoms, 6,776 k-points) and 59 s (5 atoms, 1,458 k-points, spin-polarised) on 16 vCPUs (AMD EPYC).", "VASP, r²SCAN ΔSCF core-level binding energy from a ground state and a core-hole run, 2 runs: 8.3 min (36 atoms, 4×4×4 k-mesh) and 16 min (40 atoms, 54 k-points, spin-polarised) on 16 vCPUs (AMD EPYC).", "Together these used 7.0 vCPU-hours.", "Its runs, timed or not, include those on its reference."]}}